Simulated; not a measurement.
{"step": "Ru(cymene)(chd)* → Ru(chd)* + cymene*", "covered_by": "H*, 8 in the cell, or 5.0 a nm²", "abbreviations": {"cymene": "p-cymene, C10H14", "chd": "1,3-cyclohexadiene, C6H8"}, "face": "Ru(0001)", "about": "Part of a network of reactions for the thermal atomic layer deposition of Ru on itself. The slab was cut from the crystal at rev-vdW-DF2's lattice (a = 2.711, c = 4.276 Å), and is 6.4 Å thick, with its lowest 50% of atoms held. In rev-vdW-DF2's tests of this slab with Cl, CO and an adatom, a finer k-mesh than the energies' moved an energy of adsorption by up to 0.01 eV (0.5%), a wider cell (where the site was the same) by 0.01 eV (0.6%), and more held layers by 0.07 eV (3.3%), where the percentages are of those energies' mean size.", "method": "Plane-wave PAW DFT in our DFT code. rev-vdW-DF2 made the structures and vibrations, from starts that learned potentials proposed, and r²SCAN+rVV10, optB88-vdW and RPBE are single points on those structures. optB88-vdW is close kin to rev-vdW-DF2, so their agreement shows little. RPBE has no dispersion, so it binds large fragments too weakly, to the slab and to each other. A star marks what is adsorbed. Energies are electronic, with no zero-point energy unless they say so. PET-MAD ran with D3 dispersion. The slab is Ru100, with its lowest 50 atoms held, in a cell of 1.59 nm² by 27.5 Å, with a dipole correction. Its k-mesh is 2×2 shifted for structures and 3×3 shifted for energies, which are extrapolated from a Gaussian smearing of 0.2 eV. Each energy had a search for lower electronic states. rev-vdW-DF2's also tested for a magnet, and the other methods have spin only where it found one. In a bond or a structure the slab's atoms are marked (s) and the layer's (l), and z is from the slab's highest atom under the layer alone. Atoms count as bonded within 1.22 times the sum of their covalent radii plus 0.1 Å, and hollows of different stacking aren't told apart. Wavenumbers are with the slab held still, so by the reduced mass the stretch of a bond to one of its atoms is too low, by up to about half where that atom is much the lighter. The layer is held still too, so the stretch of a heavy atom's bond to one of its light atoms can be several times too low. The layer's copies are spectators, and whatever the equation names is added to them. Every structure has that same count, which stay whole on the slab but are arranged anew, and its energy is taken against the layer alone, as its own search arranged it, which needn't be the lowest way. What is added can squeeze the spectators into the rest of a small cell, which can cost more than on a wide face at this coverage. Only a metal atom that is added, bare or in a complex, may bond to spectators, and not if one of its ligands is their like. Any other bond to one counts as another species, and so as another step. Whether such a layer would form, or last at a process's temperature, isn't tested here. Each reactant and product is at its lowest found, in a cell of its own with the whole layer. But Ru(cymene)(chd)* was sought by landing the free molecule, so a lower form may lie behind a barrier. A path may pass through such a form, and the values still count from the given one.", "the_layer_alone_in_rev-vdW-DF2": {"copies_by_their_bonds": {"H to 3 Ru": 8}}, "search": "The learned potential PET-MAD began 64 scans, tried tops in 256 further arrangements of the spectators, and refined the lowest. DFT tried 4 of its lowest paths, and a lower one may exist. Moves between sites, of the spectators too, are taken to be faster than the step.", "known_errors": ["Against 15 barriers of small molecules on Ru, Rh, Ir and NiAl, derived from measurements (three are those of functionals that match molecular beams, one of them RPBE), the mean absolute error was 0.41 eV (46% of the mean size) in rev-vdW-DF2, 0.50 (55%) in r²SCAN+rVV10, 0.35 (39%) in optB88-vdW and 0.16 (18%) in RPBE. On average rev-vdW-DF2 put the 7 from the gas 0.56 eV (77%) too low, the 5 splittings on the surface 0.29 eV (31%) too low and the 3 recombinations 0.28 eV (22%) too high. In rev-vdW-DF2, 29 differences between them of over 0.2 eV (0.87 on average) were 58% off, and 86% had the right sign. So rev-vdW-DF2 missed our pass mark (0.2 eV and 25%, with differences under 50% off and 85% right in sign). RPBE met it. Trends between faces are barely tested. No measured case had a halogen, a precursor or a large ligand, or was on Mo or a silicide.", "In all 26 whole reactions that were checked against tabulated enthalpies (of metal halides, carbonyls and RuO₄), all four methods put the way from the gaseous precursor to the film too far uphill, by a mean 1.6 to 1.9 eV a molecule (47% to 57% of the mean size). Their spread doesn't show this error, and how it's shared among the steps is unknown.", "That check is of clean faces. Among spectators only two values were checked, water's binding among O on Ru and CO's barrier to burning among O on Rh (with 0.44 of a layer, against the measured 0.5), and the mean absolute error was 0.18 eV (20% of the mean size) in rev-vdW-DF2, 0.33 (37%) in r²SCAN+rVV10, 0.18 (21%) in optB88-vdW and 0.27 (30%) in RPBE. These are too few for a pass.", "A lower arrangement may exist. A fragment that is no step's reactant has seldom had such a start.", "Of 161 random states and tops on covered faces, a search twice as long from another seed found one lower by over 0.1 eV for 29 (18%), by 1.12 eV at most, and only a higher one for 25. It found one for 1 of the 2 that had none.", "In 14 random cases with no spin in the narrower cells, VASP's r²SCAN+rVV10 gave the saddles' heights over their two ends within 0.008 eV of this program's on average (1.0% of their mean size), and 0.04 eV at worst."], "outcome": "The top is a saddle that was converged on DFT's forces, with a negative curvature along its mode. DFT relaxations from its two sides gave the structures before and after it. Those could stop at 0.05 eV/Å, so either may be a shelf and no true minimum. It's the highest point of a path of several stages, not all of which DFT followed. The reactants are still whole on both sides of this saddle, so it only changes how they're bound. ", "top_above_the_reactants_eV": {"covered": {"rev-vdW-DF2": 1.05, "r²SCAN+rVV10": 1.07, "optB88-vdW": 1.0, "RPBE": 1.02, "range": "0.07 eV, 7% of their mean size (0.07 eV without RPBE)"}}, "top_above_the_free_molecule_eV": {"covered": {"rev-vdW-DF2": -0.67, "r²SCAN+rVV10": -1.13, "optB88-vdW": -0.68, "RPBE": 2.2, "range": "3.33 eV, 285% of their mean size (0.46 eV without RPBE)", "signs": "differ, but only by RPBE's"}}, "rates": {"about": "By transition-state theory, at kT/h over the highest in free energy of the top and the two sides, with no tunnelling, diffusion or count of equivalent paths. Where two fragments meet, a constant is per site, and is to be multiplied by both coverages. The adsorbate's atoms vibrate harmonically on a rigid slab, with imaginary modes and those under 50 cm⁻¹ raised to that, which understates the entropy of what is loosely bound. They leave out the layer's own vibrations and the entropy of its arrangements. The products apart have no energy here, so no rise to them is counted.", "°C": [200, 300, 400], "forward": {"rev-vdW-DF2_zero_point_change_to_the_top_eV": -0.05, "rev-vdW-DF2_prefactor_over_the_top_at_300_°C_per_s": "7.6e+12", "log10_rate_constant_per_s": {"rev-vdW-DF2": [2.3, 4.1, 5.5], "r²SCAN+rVV10": [2.0, 3.9, 5.3], "optB88-vdW": [2.8, 4.6, 5.8], "RPBE": [2.5, 4.3, 5.6], "range": [0.8, 0.7, 0.5], "range_without_RPBE": [0.8, 0.7, 0.5]}}, "from_the_gas": {"about": "Of an ideal gas that is trapped at every collision, and then either leaves or takes this step, on 15 sites a nm². It assumes a free way to where the path begins, which may be a ready hole in the layer, so the real chance may be orders of magnitude lower.", "collisions_per_site_and_s_at_10_Pa": [4500.0, 4100.0, 3800.0], "log10_chance_per_collision_if_the_way_in_is_free": {"rev-vdW-DF2": [0.0, 0.0, -0.3], "r²SCAN+rVV10": [0.0, 0.0, 0.0], "optB88-vdW": [0.0, 0.0, -0.3], "RPBE": [-28.3, -24.3, -21.5], "range": [28.3, 24.3, 21.5], "range_without_RPBE": [0.0, 0.0, 0.3]}}}, "in_rev-vdW-DF2": {"apart": {"Ru(cymene)(chd)*": "C to 1 Ru (×3); H to 1 Ru"}, "along_the_path": {"before": {"eV_against_the_top_on_the_structures_mesh": -0.8, "parting_Ru1–C22_Å": 2.3, "bonded": "C to 1 Ru (×3); H to 1 Ru"}, "top": {"eV_against_the_top_on_the_structures_mesh": 0.0, "parting_Ru1–C22_Å": 2.28, "bonded": "C to 1 Ru (×4)"}, "after": {"eV_against_the_top_on_the_structures_mesh": -0.1, "parting_Ru1–C22_Å": 2.16, "bonded": "C to 1 Ru (×4); C to 3 Ru"}}, "at_the_top": {"bonds_to_the_slab_Å": {"C6–Ru(s)": [2.16], "C7–Ru(s)": [2.39], "C9–Ru(s)": [2.18], "C22–Ru(s)": [2.19]}, "own_bonds_Å": {"C2–C6": 1.51, "C6–C7": 1.45, "C7–C9": 1.46, "C9–C11": 1.44, "C11–C12": 1.53, "C12–C14": 1.54, "C12–C18": 1.53, "Ru1–C22": 2.28, "C11–C22": 1.45, "Ru1–C24": 2.3, "C6–C24": 1.46, "C22–C24": 1.47, "Ru1–C26": 2.12, "Ru1–C28": 2.12, "C26–C28": 1.43, "Ru1–C30": 2.1, "C28–C30": 1.45, "C30–C32": 1.52, "C32–C35": 1.54, "Ru1–C38": 2.12, "C26–C38": 1.44, "C35–C38": 1.52}, "bader_charge_e": -0.24, "bader_charges_e": {"Ru1": 0.47, "C2": 0.03, "C6": -0.09, "C7": -0.13, "C9": -0.11, "C11": -0.07, "C12": 0.07, "C14": 0.01, "C18": -0.0, "C22": -0.24, "C24": -0.21, "C26": -0.1, "C28": -0.11, "C30": -0.09, "C32": 0.05, "C35": 0.04, "C38": -0.08}, "work_function_eV": {"the_layer_alone": 5.3, "with_it": 4.02}, "wavenumbers_cm-1": "58i 32 37 52 54 70 80 84 103 109 124 139 165 197 209 219 231 254 261 283 311 328 354 405 417 420 425 444 485 501 502 510 553 561 588 601 627 658 726 779 788 809 816 835 843 848 858 875 881 893 910 926 931 935 977 990 997 998 999 1009 1048 1055 1073 1083 1100 1112 1115 1150 1158 1196 1216 1232 1233 1251 1294 1295 1307 1309 1325 1347 1351 1357 1372 1375 1391 1395 1397 1399 1408 1421 1422 1427 1432 1440 1442 2668 2709 2865 2885 2887 2900 2909 2916 2923 2942 2944 2948 2964 2967 2970 2994 3002 3005 3027 3032 3056 3070", "to_the_nearest_spectators_Å": ["H3–H(l) 2.50", "H4–H(l) 2.56", "H19–H(l) 2.79"]}}, "notes": ["The clean face's top is no saddle.", "In RPBE the reactant lies above the free molecule at this structure, so barriers and rates from that state mean little there."], "doubts": ["The barrier to getting through the layer from the gas has no estimate here, and may be what limits this step."], "run_times": ["a search for a fragment's layers with the learned potential PET-MAD (138 atoms): 2,236 s on 16 vCPUs (AMD EPYC).", "anneals by molecular dynamics, and relaxations with a learned potential, and not DFT (108 atoms): 97 s on one shared H100.", "relaxations with a learned potential, and not DFT (108 atoms): 1 s on one shared H100.", "rev-vdW-DF2 relaxation of a slab in our DFT code, 5 runs (108 atoms): 61 to 229 s each on 16 vCPUs (AMD EPYC, Intel Xeon).", "rev-vdW-DF2 single point on a slab in our DFT code, with a search for lower electronic states, 4 runs (108 to 147 atoms): 52 to 1,206 s each on 16 vCPUs (AMD EPYC).", "a search for a fragment's poses with the learned potential PET-MAD (139 atoms): 688 s on 16 vCPUs (AMD EPYC).", "a search for a step's saddles with the learned potential PET-MAD, 2 runs (139 to 147 atoms): 3,392 to 16,215 s each on 16 vCPUs (AMD EPYC, Intel Xeon).", "a search for a fragment's poses among spectators with the learned potential PET-MAD (147 atoms): 627 s on 16 vCPUs (Intel Xeon).", "rev-vdW-DF2 search for a saddle and its ends in our DFT code, with the learned potential PET-MAD choosing the steps (147 atoms): 36,004 s on 16 vCPUs (Intel Xeon).", "r²SCAN+rVV10 single point on a slab in our DFT code, with a search for lower electronic states, 2 runs (108 to 147 atoms): 416 to 809 s each on 16 vCPUs (AMD EPYC, Intel Xeon).", "optB88-vdW single point on a slab in our DFT code, with a search for lower electronic states, 2 runs (108 to 147 atoms): 87 to 134 s each on 16 vCPUs (AMD EPYC).", "RPBE single point on a slab in our DFT code, with a search for lower electronic states, 2 runs (108 to 147 atoms): 66 to 127 s each on 16 vCPUs (AMD EPYC).", "rev-vdW-DF2 force constants of an adsorbate by finite differences in our DFT code, 7 runs (147 atoms): 1,298 to 5,396 s each on 16 vCPUs (AMD EPYC, Intel Xeon)."]}